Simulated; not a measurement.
{"formula": "Pd2PtZn8", "space_group": "C2/m", "property": "optical response and colour of a metal", "method": {"name": "r²SCAN", "program": "dft", "known_error": "In our tests on 21 metals, its reflectance near 633 nm missed the measured one by 4 percentage points in the median, but by 19 to 28 in copper, TiN and AuAl₂, and in an earlier test by 38 in VN."}, "notes": ["The spectrum is that of independent particles, without local fields or spin–orbit coupling. The free electrons' damping isn't calculated, but taken as 0.1 eV. The transitions between bands are smeared by 0.1 eV, and their lifetimes, which would smooth peaks and dips, are left out.", "A reflectance is a flat surface's at normal incidence, and the colour is that of its mirror reflection in daylight. They and ε are means over polarisations. The film is free-standing and has that mean ε, and the sunlight is AM1.5G. The sphere is far smaller than the wavelength, and a value for a range is a mean over photon energy. The dip is the lowest clear local minimum from 390 to 750 nm, and its place is only rough.", "The lowest plasmon is taken as the first energy at which ε₁ rises through zero with an ε₂ under 2, or under 5 if that zero is sharp. The strongest peak of energy loss can lie far higher. Over 8 eV ε₁ often grazes zero, so the plasmon can be many eV wide, and another zero could have counted. Its energy hasn't been tested against measurement."], "structure": {"cell": {"a": 14.518, "b": 4.398, "c": 4.864, "beta": 94.88}, "sites": [["Pd", "4i", 0.3531, 0, 0.2014], ["Pt", "2a", 0, 0, 0], ["Zn", "4i", 0.0869, 0, 0.5466], ["Zn", "4i", 0.176, 0, 0.0879], ["Zn", "4i", 0.268, 0, 0.6505], ["Zn", "4i", 0.4535, 0, 0.7376]], "relaxed_in": "r²SCAN", "starting_structure": "a calculated one from the Alexandria database"}, "values": {"unscreened_plasma_energy_of_free_electrons_eV": 6.94, "least_unscreened_plasma_energy_over_polarisations_eV": 6.25, "polarisation_of_plasmon_and_onset": "in the direction in which the crystal conducts best", "lowest_plasmon_eV": 13.01, "interband_onset_eV": null, "reflectance_percent": {"450 nm": 43, "550 nm": 61, "633 nm": 66, "650 nm": 66}, "permittivity_at_633_nm": {"ε1": -9.5, "ε2": 12}, "dip_in_reflectance": {"wavelength_nm": 430, "reflectance_percent": 42}, "interband_ε2": {"0.5 eV": 62, "0.75 eV": 36, "1 eV": 22, "1.25 eV": 19, "1.5 eV": 14, "2 eV": 11, "3 eV": 10, "5 eV": 6.9}, "plasmonic_quality_−ε1/ε2_at_633_nm": 0.78, "colour_CIELAB": {"L*": 82, "a*": -1, "b*": 16, "C*": 16}, "sunlight_absorbed_by_an_opaque_piece_percent": 29, "daylight_through_a_10_nm_film_percent": 36, "width_of_hyperbolic_range_eV": 0.0, "absorption_of_a_small_sphere_in_water_um2_per_um3": {"400 to 700 nm": 24, "700 to 1350 nm": 3.7}, "mean_interband_ε2_from_800_to_2500_nm": 27}, "ground_state": {"method": "r²SCAN", "program": "dft", "energy_above_hull_meV_per_atom": 57, "magnetic_order": "none"}, "notes_on_the_results": {"notes": ["The free electrons' plasma energy is 6.94 eV (7.9 along b, 6.5 perpendicular to the ab plane and 6.3 along a). The plasmon is given for light polarised in the direction in which the crystal conducts best. With the transitions between bands, the lowest plasmon lies at 13.01 eV, where that polarisation's ε₁ rises through zero and ε₂, with the free electrons' part, is 1.5.", "Up to 8 eV, the mean ε₂ of the transitions between bands has a local peak of 11 at 3.4 eV. For light polarised in the direction in which the crystal conducts best, the ε₂ of the transitions between bands is already over 1 at 0.3 eV, the lowest energy that is looked at, so no onset is given. A clear window, in which it stays under 1 just above the plasmon, is looked for only where the plasmon lies under 5 eV.", "At 633 nm, by axis, ε is −13 + 12i at 40° from c, −12 + 9.8i along b and −3.2 + 15i at 35° from a. Depending on the polarisation, the reflectance runs from 54 to 73%, a contrast of 19 points.", "Between 0.5 and 5 eV, a small sphere of it in water absorbs with its most prominent peak at 2.60 eV, where its cross-section for each volume is 33 μm² per μm³ and ε is −2.3 + 6.7i for the polarisation that absorbs most. By 5 eV that cross-section has risen further, to 75. The sphere's plasmon needs ε₁ near −3.5 and a small ε₂.", "From 2.73 eV to 3.51 eV, ε₁ is negative for one polarisation and positive for another. But to count as hyperbolic it has to be larger in size than ε₂ in both, and no such range is 0.05 eV wide. Within that stretch it comes nearest at 2.91 eV, where ε is −1.9 + 8.8i along b and 1.9 + 9.1i at 47° from a."]}, "run_times": {"this_property": ["r²SCAN single point with independent-particle optics (11 atoms, 405 k-points, 141 bands, k·p interpolation between the k-points): 55 s on 16 vCPUs (AMD EPYC)."]}}